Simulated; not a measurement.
{"formula": "Sc2S3", "space_group": "C2/m", "property": "surface energy and band edges", "of": {"face": "(1 0 -1)", "termination": "Sc2S3, with Sc2S3 at 2.61 Å beneath it as cut"}, "method": {"name": "r²SCAN on a slab, with HSE06 for the band edges that are marked so", "program": "dft", "known_error": "In our tests on ten faces, ionisation energies were on average 0.4 eV off in HSE06 and 0.8 in r²SCAN, and up to 1.1 and 1.7 too low (MgO), and seven faces' affinities 0.3 and 0.4 eV off on average, and up to 0.9 and 1.2; the surface energy is untested."}, "notes": ["The cut breaks 9.8 Sc–S (2.55 to 2.64 Å) bonds per nm², for the two new faces together.", "The slab is bare and stoichiometric. A learned potential (PET-OMat) chose its cut and starting positions, from which r²SCAN relaxed it, with its middle held. A reconstruction may have been missed.", "The remaining notes are on the crystal's structure and ground state.", "The gap in r²SCAN is typically 20 to 30% too narrow, by our tests."], "structure": {"cell": {"a": 6.404, "b": 11.076, "c": 6.37, "beta": 109.55}, "sites": [["Sc", "2a", 0, 0, 0], ["Sc", "2d", 0, 0.5, 0.5], ["Sc", "4g", 0, 0.3328, 0], ["S", "4i", 0.2622, 0, 0.7556], ["S", "8j", 0.2487, 0.338, 0.7595]], "relaxed_in": "r²SCAN", "starting_structure": "a calculated one from the Materials Project", "slab": {"atoms": 60, "thickness_A": 15.7, "surface_cell": {"a": 7.37, "b": 11.08, "gamma": 90.0}}}, "values": {"surface_energy_J_per_m2": 0.57, "ionisation_energy_eV": 5.79, "electron_affinity_eV": 4.48, "ionisation_energy_hse06_eV": 6.1, "electron_affinity_hse06_eV": 4.18, "gap_at_face_eV": 1.31, "tensile_surface_stress_averaged_over_directions_N_per_m": 1.0, "outer_atoms_move_out_from_slab_middle_A": {"S": {"least": -0.06, "greatest": 0.28}, "Sc": -0.14}}, "ground_state": {"method": "r²SCAN", "program": "dft", "energy_above_hull_meV_per_atom": 0, "magnetic_order": "none"}, "run_times": {"this_property": ["The learned potential PET-OMat, first guess at the structure, which DFT may not use (10 atoms): 6 s on 4 vCPUs (Intel Xeon).", "The learned potential PET-OMat, screening and relaxations of candidate slabs, 3 runs (at most 128 atoms): from 30 s (1 face) to 6.7 min (17 faces) on 16 vCPUs, summing to 7.9 min.", "r²SCAN relaxation in a fixed cell, 6 runs (cell with vacuum): from 12 s (30 atoms, 9 k-points, 5 steps) to 29 s (60 atoms, 6 k-points, 5 steps) on 16 vCPUs (AMD EPYC), summing to 1.9 min.", "r²SCAN single point, 7 runs (cell with vacuum): from 10 s (30 atoms, 16 k-points) to 19 s (60 atoms, 6 k-points) on 16 vCPUs (AMD EPYC), summing to 94 s.", "r²SCAN single point, 5 runs: from 9 s (10 atoms, 60 k-points) to 27 s (40 atoms, 4 k-points, cell with vacuum) on 4 vCPUs (AMD EPYC), summing to 77 s.", "r²SCAN single point with band energies, 3 runs (cell with vacuum): from 23 s (40 atoms, 16 k-points, bands at 20 k-points) to 41 s (60 atoms, 6 k-points, bands at 17 k-points) on 16 vCPUs (AMD EPYC), summing to 95 s.", "r²SCAN single point with band energies, 2 runs (10 atoms, bands at 1 k-point): 7 s (36 k-points) and 8 s (80 k-points) on 4 vCPUs (AMD EPYC).", "HSE06 single point with band energies (10 atoms, 80 k-points, bands at 2 k-points): 17 s on 16 vCPUs (AMD EPYC).", "HSE06 single point, 3 runs (4 k-points, cell with vacuum): from 18 s (30 atoms) to 47 s (40 atoms) on 16 vCPUs (AMD EPYC), summing to 1.9 min.", "Together these used 4.1 vCPU-hours.", "These runs were for 3 cuts of its faces together."]}}